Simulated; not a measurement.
{"step": "SiH4* → SiH3* + H*", "covered_by": "PF3*, 5 in the cell, or 4.3 a nm²", "face": "CoSi(100)", "about": "Part of a network of reactions for the thermal atomic layer deposition of CoSi on itself. The slab was cut from the crystal at rev-vdW-DF2's lattice (a = 4.419 Å), and is 7.5 Å thick, with its lowest 50% of atoms held and Co and Si outermost. In rev-vdW-DF2 it had the lowest surface energy, by only 1 to 3%, of 29 endings of 6 low-index faces that aren't polar, each in its smallest cell, at chemical potentials midway between those of the film's equilibria with its two neighbouring solids. In rev-vdW-DF2's tests of this slab with Cl, CO and an adatom, a finer k-mesh than the energies' moved an energy of adsorption by up to 0.008 eV (0.5%), a wider cell (where the site was the same) by 0.005 eV (0.3%), and more held layers by 0.01 eV (0.7%), where the percentages are of those energies' mean size. The clean slab has no moment in rev-vdW-DF2, but r²SCAN+rVV10 has a magnetic state that is 20 meV an atom lower, which isn't used.", "method": "Plane-wave PAW DFT in our DFT code. rev-vdW-DF2 made the structures and vibrations, from starts that learned potentials proposed, and r²SCAN+rVV10, optB88-vdW and RPBE are single points on those structures. optB88-vdW is close kin to rev-vdW-DF2, so their agreement shows little. RPBE has no dispersion, so it binds large fragments too weakly, to the slab and to each other. A star marks what is adsorbed. Energies are electronic, with no zero-point energy unless they say so. PET-MAD ran with D3 dispersion. The slab is Co48Si48, with its lowest 48 atoms held, in a cell of 1.17 nm² by 25 Å, with a dipole correction. Its k-mesh is 2×2 shifted for structures and 3×3 for energies, which are extrapolated from a Gaussian smearing of 0.2 eV. Each energy had a search for lower electronic states. rev-vdW-DF2's also tested for a magnet, and the other methods have spin only where it found one. In a bond or a structure the slab's atoms are marked (s) and the layer's (l), and z is from the slab's highest atom under the layer alone. Atoms count as bonded within 1.22 times the sum of their covalent radii plus 0.1 Å, and hollows of different stacking aren't told apart. Wavenumbers are with the slab held still, so by the reduced mass the stretch of a bond to one of its atoms is too low, by up to about half where that atom is much the lighter. The layer is held still too, so the stretch of a heavy atom's bond to one of its light atoms can be several times too low. The layer's copies are spectators, and whatever the equation names is added to them. Every structure has that same count, which stay whole on the slab but are arranged anew, and its energy is taken against the layer alone, as its own search arranged it, which needn't be the lowest way. What is added can squeeze the spectators into the rest of a small cell, which can cost more than on a wide face at this coverage. Only a metal atom that is added, bare or in a complex, may bond to spectators, and not if one of its ligands is their like. Any other bond to one counts as another species, and so as another step. Whether such a layer would form, or last at a process's temperature, isn't tested here. Each reactant and product is at its lowest found, in a cell of its own with the whole layer. But SiH4* was sought by landing the free molecule, so a lower form may lie behind a barrier. A path may pass through such a form, and the values still count from the given one.", "the_layer_alone_in_rev-vdW-DF2": {"copies_by_their_bonds": {"P to 1 Co": 5}}, "search": "The learned potential PET-MAD began 18 scans and 40 guesses with the bonds half made, tried tops in 64 further arrangements of the spectators, and refined the lowest. DFT tried 3 of its lowest paths, and a lower one may exist. Moves between sites, of the spectators too, are taken to be faster than the step.", "known_errors": ["Against 15 barriers of small molecules on Ru, Rh, Ir and NiAl, derived from measurements (three are those of functionals that match molecular beams, one of them RPBE), the mean absolute error was 0.41 eV (46% of the mean size) in rev-vdW-DF2, 0.50 (55%) in r²SCAN+rVV10, 0.35 (39%) in optB88-vdW and 0.16 (18%) in RPBE. On average rev-vdW-DF2 put the 7 from the gas 0.56 eV (77%) too low, the 5 splittings on the surface 0.29 eV (31%) too low and the 3 recombinations 0.28 eV (22%) too high. In rev-vdW-DF2, 29 differences between them of over 0.2 eV (0.87 on average) were 58% off, and 86% had the right sign. So rev-vdW-DF2 missed our pass mark (0.2 eV and 25%, with differences under 50% off and 85% right in sign). RPBE met it. Trends between faces are barely tested. No measured case had a halogen, a precursor or a large ligand, or was on Mo or a silicide.", "That check is of clean faces. Among spectators only two values were checked, water's binding among O on Ru and CO's barrier to burning among O on Rh (with 0.44 of a layer, against the measured 0.5), and the mean absolute error was 0.18 eV (20% of the mean size) in rev-vdW-DF2, 0.33 (37%) in r²SCAN+rVV10, 0.18 (21%) in optB88-vdW and 0.27 (30%) in RPBE. These are too few for a pass.", "A lower arrangement may exist. A fragment that is no step's reactant has seldom had such a start.", "Of 161 random states and tops on covered faces, a search twice as long from another seed found one lower by over 0.1 eV for 29 (18%), by 1.12 eV at most, and only a higher one for 25. It found one for 1 of the 2 that had none.", "In 14 random cases with no spin in the narrower cells, VASP's r²SCAN+rVV10 gave the saddles' heights over their two ends within 0.008 eV of this program's on average (1.0% of their mean size), and 0.04 eV at worst."], "outcome": "The top is a saddle that was converged on DFT's forces, with a negative curvature along its mode. DFT relaxations from its two sides gave the structures before and after it. Those could stop at 0.05 eV/Å, so either may be a shelf and no true minimum.", "top_above_the_reactants_eV": {"covered": {"rev-vdW-DF2": 0.12, "r²SCAN+rVV10": 0.11, "optB88-vdW": 0.16, "RPBE": 0.19, "range": "0.08 eV, 55% of their mean size (0.05 eV without RPBE)"}, "clean": {"rev-vdW-DF2": 0.09, "r²SCAN+rVV10": 0.17, "optB88-vdW": 0.07, "RPBE": 0.11}}, "top_above_the_free_molecule_eV": {"covered": {"rev-vdW-DF2": -0.91, "r²SCAN+rVV10": -1.1, "optB88-vdW": -0.86, "RPBE": -0.02, "range": "1.08 eV, 149% of their mean size (0.24 eV without RPBE)", "signs": "too near zero to tell"}, "clean": {"rev-vdW-DF2": -0.98, "r²SCAN+rVV10": -1.15, "optB88-vdW": -0.89, "RPBE": -0.4}}, "top_above_the_products_eV": {"covered": {"rev-vdW-DF2": 0.23, "r²SCAN+rVV10": 0.38, "optB88-vdW": 0.12, "RPBE": 0.07, "range": "0.31 eV, 155% of their mean size (0.26 eV without RPBE)"}, "clean": {"rev-vdW-DF2": 0.45, "r²SCAN+rVV10": 0.59, "optB88-vdW": 0.33, "RPBE": 0.37}}, "reaction_energy_eV": {"covered": {"rev-vdW-DF2": -0.12, "r²SCAN+rVV10": -0.27, "optB88-vdW": 0.04, "RPBE": 0.12, "range": "0.39 eV, 284% of their mean size (0.31 eV without RPBE)", "signs": "differ"}, "clean": {"rev-vdW-DF2": -0.36, "r²SCAN+rVV10": -0.41, "optB88-vdW": -0.27, "RPBE": -0.25}}, "rise_of_the_top_from_the_clean_face_eV": {"rev-vdW-DF2": 0.07, "r²SCAN+rVV10": 0.04, "optB88-vdW": 0.03, "RPBE": 0.38, "range": "0.35 eV, 269% of their mean size (0.04 eV without RPBE)", "signs": "too near zero to tell"}, "entrance": "PET-MAD pressed the molecule through the layer onto the slab and lifted it off in several ways, and DFT relaxed only the highest point of the lowest one or two, with the height of its centre held and springs that keep its bonds from stretching far, which can raise it. A point whose layer then moved by over 0.8 Å is passed over, so the easiest way in may be lower. It lay 4.0 Å from the slab, and at -0.16 eV against the free molecule in rev-vdW-DF2. So no clear barrier over the gas was seen, but the potential may hide one further in. The layer moved by up to 0.3 Å in that relaxation, so a point further in may lie higher.", "rates": {"about": "By transition-state theory, at kT/h over the highest in free energy of the top and the two sides, with no tunnelling, diffusion or count of equivalent paths. Where two fragments meet, a constant is per site, and is to be multiplied by both coverages. The adsorbate's atoms vibrate harmonically on a rigid slab, with imaginary modes and those under 50 cm⁻¹ raised to that, which understates the entropy of what is loosely bound. They leave out the layer's own vibrations and the entropy of its arrangements.", "°C": [200, 300, 400], "forward": {"rev-vdW-DF2_zero_point_change_to_the_top_eV": -0.06, "rev-vdW-DF2_prefactor_over_the_top_at_300_°C_per_s": "4.3e+12", "log10_rate_constant_per_s": {"rev-vdW-DF2": [12.0, 12.2, 12.3], "r²SCAN+rVV10": [12.1, 12.2, 12.3], "optB88-vdW": [11.6, 11.8, 12.0], "RPBE": [11.2, 11.5, 11.7], "range": [0.9, 0.7, 0.6], "range_without_RPBE": [0.5, 0.4, 0.3]}}, "backward": {"rev-vdW-DF2_zero_point_change_to_the_top_eV": -0.02, "rev-vdW-DF2_prefactor_over_the_top_at_300_°C_per_s": "1.6e+13", "log10_rate_constant_per_s": {"rev-vdW-DF2": [10.9, 11.3, 11.6], "r²SCAN+rVV10": [9.3, 10.0, 10.5], "optB88-vdW": [12.1, 12.4, 12.5], "RPBE": [12.6, 12.7, 12.8], "range": [3.3, 2.7, 2.3], "range_without_RPBE": [2.8, 2.4, 2.0]}}, "from_the_gas": {"about": "Of an ideal gas that is trapped at every collision, and then either leaves or takes this step, on 15 sites a nm². It assumes a free way to where the path begins, which may be a ready hole in the layer, so the real chance may be orders of magnitude lower.", "collisions_per_site_and_s_at_10_Pa": [14000.0, 13000.0, 12000.0], "log10_chance_per_collision_if_the_way_in_is_free": {"rev-vdW-DF2": [0.0, 0.0, 0.0], "r²SCAN+rVV10": [0.0, 0.0, 0.0], "optB88-vdW": [0.0, 0.0, 0.0], "RPBE": [-2.7, -2.6, -2.6], "range": [2.7, 2.6, 2.6], "range_without_RPBE": [0.0, 0.0, 0.0]}}}, "in_rev-vdW-DF2": {"apart": {"SiH4*": "Si to 1 Co; H to 1 Co", "H*": "H to 1 Co", "SiH3*": "Si to 2 Co and 2 Si; H to 1 Co"}, "along_the_path": {"before": {"eV_against_the_top_on_the_structures_mesh": -0.11, "parting_Si1–H2_Å": 1.7, "bonded": "Si to 1 Co; H to 1 Co"}, "top": {"eV_against_the_top_on_the_structures_mesh": 0.0, "parting_Si1–H2_Å": 2.23, "bonded": "Si to 1 Co; H to 1 Co"}, "after": {"eV_against_the_top_on_the_structures_mesh": -0.02, "parting_Si1–H2_Å": 2.5, "bonded": "Si to 1 Co; H to 2 Co"}}, "at_the_top": {"bonds_to_the_slab_Å": {"Si1–Co(s)": [2.31], "H2–Co(s)": [1.53]}, "own_bonds_Å": {"Si1–H3": 1.49, "Si1–H4": 1.51, "Si1–H5": 1.5}, "bader_charge_e": 0.03, "bader_charges_e": {"Si1": 2.11, "H2": -0.17, "H3": -0.63, "H4": -0.64, "H5": -0.63}, "work_function_eV": {"the_layer_alone": 5.52, "with_it": 5.54}, "wavenumbers_cm-1": "378i 106 141 265 324 392 516 537 871 925 938 1760 2077 2130 2186", "to_the_nearest_spectators_Å": ["H3–F(l) 2.55", "H4–F(l) 2.83", "Si1–F(l) 3.11"], "structure_Å": "Si1 0.00 0.00 2.22; H2 1.65 -0.08 0.71; H3 0.74 1.17 2.76; H4 -1.44 0.23 2.60; H5 0.45 -1.22 2.96; Co(s) 0.33 -0.20 -0.06; F(l) 2.04 3.36 2.83; F(l) -4.25 -0.08 2.63; F(l) -1.92 -2.36 2.88"}}, "notes": ["On the clean face, the saddle's mode hardly changes the reacting Si–H distance, so it's mainly another motion, such as a turn, a slide or an approach to the slab."], "doubts": ["Some of these results are doubtful; see the notes after them."], "notes_on_the_results": {"doubts": ["On PET-MAD 7 of 32 starts of SiH4* on the clean face broke up, so it may split as it lands. Its state is only the lowest that stayed whole."]}, "run_times": ["a search for a fragment's layers with the learned potential PET-MAD (132 atoms): 3,594 s on 16 vCPUs (AMD EPYC).", "anneals by molecular dynamics, and relaxations with a learned potential, and not DFT (116 atoms): 90 s on one shared H100.", "relaxations with a learned potential, and not DFT (116 atoms): 2 s on one shared H100.", "rev-vdW-DF2 relaxation of a slab in our DFT code, 4 runs (116 atoms): 132 to 266 s each on 16 vCPUs (AMD EPYC).", "rev-vdW-DF2 single point on a slab in our DFT code, with a search for lower electronic states, 3 runs (116 to 121 atoms): 25 to 827 s each on 16 vCPUs (AMD EPYC, Intel Xeon).", "a search for a fragment's poses with the learned potential PET-MAD (101 atoms): 378 s on 16 vCPUs (AMD EPYC).", "a search for a step's saddles with the learned potential PET-MAD, 2 runs (101 to 121 atoms): 1,190 to 1,385 s each on 16 vCPUs (AMD EPYC, Intel Xeon).", "a search for a fragment's poses among spectators with the learned potential PET-MAD (121 atoms): 1,191 s on 16 vCPUs (AMD EPYC).", "rev-vdW-DF2 search for a saddle and its ends in our DFT code, with the learned potential PET-MAD choosing the steps (121 atoms): 1,094 s on 16 vCPUs (Intel Xeon).", "r²SCAN+rVV10 single point on a slab in our DFT code, with a search for lower electronic states, 2 runs (116 to 121 atoms): 259 to 342 s each on 16 vCPUs (Intel Xeon).", "optB88-vdW single point on a slab in our DFT code, with a search for lower electronic states, 2 runs (116 to 121 atoms): 99 to 218 s each on 16 vCPUs (AMD EPYC, Intel Xeon).", "RPBE single point on a slab in our DFT code, with a search for lower electronic states, 2 runs (116 to 121 atoms): 47 to 153 s each on 16 vCPUs (AMD EPYC, Intel Xeon).", "rev-vdW-DF2 force constants of an adsorbate by finite differences in our DFT code (121 atoms): 1,452 s on 16 vCPUs (Intel Xeon)."]}